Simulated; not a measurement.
{"property": "XPS core-level shifts at a defect", "host": "zinc-blende ZnS", "formula": "ZnS", "space_group": "F-43m", "defect": "S on a site of Zn", "symbol": "S_Zn(+2)", "charge": 2, "series": ["Core-level shifts of the host's atoms around native defects in zinc-blende ZnS"], "method": "Every value is calculated by DFT, and not measured, in the plane-wave PAW program VASP 6.6.1. The cell has 216 sites, on a lattice from r²SCAN in our DFT code, with one mean-value k-point, a cutoff of 320 eV, a finer grid for the density than usual and the PAW files S_GW and Zn. The start is the lowest state of this charge in an earlier search of many sites, shapes and spins, in r²SCAN and HSE06. Its relaxation is in the meta-GGA r²SCAN, as a closed shell. That state's bonds, charges and core levels are used to choose at most three atoms, within 5.5 Å of the defect. On that structure, r²SCAN, the screened hybrid HSE06 and the GGA PBEsol give each one's binding energy as the difference of two total energies (ΔSCF), without and with a whole core hole. Its electron leaves the cell, the valence electrons relax, and the atoms and the other core electrons are held. The hole has no spin, and there is no spin–orbit coupling. Such an energy holds a constant of the PAW file, so only its shift is given, from a reference in the same supercell. Our own code aligns each cell with the perfect one by its far atoms' core levels, and takes out the potential of a charged defect's images, as Kumagai and Oba's point charges (Phys. Rev. B 89, 195205) in the crystal's calculated static permittivity. Bader charges are from critic2, with the smooth valence density summed in the whole density's basins, so they can differ from all-electron ones. The warm-ups start from neutral atoms' density, which in a charged cell draws a harmless warning from VASP's mixer (BRMIX).", "definitions": "A positive shift is to a higher binding energy. It's that between two peaks of one sample, with one Fermi level, in the limit of few defects. A defect that moves the Fermi level also moves all the peaks together, which isn't counted. A charged defect's own potential is counted, with no screening by free carriers or by a nearby defect of the other sign. The initial-state part is from the Kohn–Sham core level in the ground state, and the screening part is the rest, which is negative where the electrons screen the hole better than at the reference. The final state is the one that an SCF with a closed shell reached, and there are no satellites, widths or intensities. Few atoms lie beside a dilute defect, so a shift doesn't show that its peak could be seen. A small v is a vacancy.", "lab_check": "This method missed its lab check, whose mark was a mean miss of 25%. On 36 shifts of a host's atom with one or two known bonds changed, r²SCAN's mean miss was 0.63 eV, or 56% of the measured shifts' mean size (59% in HSE06 and 52% in PBEsol). Of the 34 that were measured at 0.3 eV or more, it gave 33 the right sign and 1 almost no shift, but it gave the smaller shift of Si–H in silicon the wrong sign. All are lines of O, C, Si, Ge or As, so no metal's line was checked, and none was measured at a lone defect in a bulk crystal. They are of the same bond at a surface, at an interface or in a film, where its strain, screening and charge differ. Our shift was too large in 13 of the 14 where our defect was charged (mostly O–H), and too small in 15 of the 22 where it was neutral. On 6 shifts between two forms of a guest, mostly in heavily doped or implanted samples, r²SCAN's mean miss was 2.55 eV (89%), with every sign right. Most of that miss is from two shifts in SiO₂ between forms of opposite charge, which it made about 2.5 times too large.", "known_error": "In our tests in r²SCAN, a cell about twice as large moved 35 shifts at 16 charged defects by a mean 0.02 eV (1.5% of their mean size) and at most 0.08, and 12 shifts at 6 neutral ones by a mean 0.04 eV (6%) and at most 0.15, at a deep defect in silicon. A cutoff of 600 eV with harder PAW files for the light elements moved 20 shifts by a mean 0.01 eV (0.7%). Like atoms' core levels in the perfect cells differ by up to 0.04 eV, and mostly by under 0.01, so a shift of under 0.1 eV means little. Searching 47 defects again, with three times the random moves, found a state that was over 0.1 eV lower at 5 of their 154 stable charges (3%), all in oxides.", "notes": ["In our tests on a few gas molecules, the frozen core of this PAW file for S made S 2p shifts about 6% larger than all-electron ΔSCF's in PySCF."], "lines": [{"line": "S 2p", "atom": "S1", "which": "part of the defect itself, on no site of S's own or sharing one", "neighbours_in_r²SCAN": "3 S at 1.99 to 2.45 Å", "Bader_charge_in_r²SCAN_e": 0.08, "against": "the line of S in the perfect crystal", "shift_eV": {"r²SCAN": 2.23, "HSE06": 2.45, "PBEsol": 2.0}, "agreement_between_methods": "The three methods agree on the sign. They span 0.45 eV, or 20% of their mean size.", "parts_in_r²SCAN_eV": {"initial_state": 2.34, "screening": -0.11}, "alignment_and_images_included_in_r²SCAN_eV": 0.57, "reference_sites_in_r²SCAN": [{"neighbours": "4 Zn at 2.33 Å", "Bader_charge_e": -0.94}]}, {"line": "Zn 2p", "atom": "Zn7", "which": "the Zn whose bonds the defect changes most, or one of several such, which is on or near a site of its own, 2.9 Å from the nearest part of the defect", "neighbours_in_r²SCAN": "3 S at 2.25 to 2.26 Å", "Bader_charge_in_r²SCAN_e": 0.92, "against": "the line of Zn in the perfect crystal", "shift_eV": {"r²SCAN": 1.33, "HSE06": 1.38, "PBEsol": 1.25}, "agreement_between_methods": "The three methods agree on the sign. They span 0.13 eV, or 10% of their mean size.", "parts_in_r²SCAN_eV": {"initial_state": 1.31, "screening": 0.02}, "alignment_and_images_included_in_r²SCAN_eV": 0.56, "reference_sites_in_r²SCAN": [{"neighbours": "4 S at 2.33 Å", "Bader_charge_e": 0.94}]}, {"line": "S 2p", "atom": "S2", "which": "of the S at and around the defect, the one with the largest initial-state shift, which is part of the defect itself, on no site of S's own or sharing one", "neighbours_in_r²SCAN": "2 S at 1.99 to 2.13 Å", "Bader_charge_in_r²SCAN_e": -0.05, "against": "the line of S in the perfect crystal", "shift_eV": {"r²SCAN": 2.5, "HSE06": 2.7, "PBEsol": 2.21}, "agreement_between_methods": "The three methods agree on the sign. They span 0.49 eV, or 20% of their mean size.", "parts_in_r²SCAN_eV": {"initial_state": 2.52, "screening": -0.02}, "alignment_and_images_included_in_r²SCAN_eV": 0.58, "reference_sites_in_r²SCAN": [{"neighbours": "4 Zn at 2.33 Å", "Bader_charge_e": -0.94}]}], "structure_in_r²SCAN": {"shape": "One S lies 0.99 Å from a 4-fold site of Zn, with 3 S at 1.99 to 2.45 Å. One S lies between the sites, with 2 S at 1.99 to 2.13 Å. A 4-fold site of S is empty, 2.93 Å from the S and 1.89 Å from the S. Those two atoms are 1.99 Å apart.", "largest_force_eV_per_Å": 0.02, "triplet_above_the_closed_shell_at_this_structure_and_k_point_eV": 2.42, "nearest_and_most_shifted_atoms": {"columns": "atom, x, y and z (Å from the defect's middle), Bader charge (e), and initial-state shift (eV; S 2p and Zn 2p) from its own site in the perfect crystal, or for one of the defect's own atoms from its reference", "rows": ["S1 -0.371 -1.434 -0.433 +0.08 +2.34", "S2 -0.433 0.550 -0.475 -0.05 +2.52", "S3 -1.941 1.111 -1.864 -0.53 +1.84", "S4 1.124 -2.000 -2.074 -0.71 +0.84", "S5 -2.137 -1.936 1.190 -0.80 +0.33", "Zn6 -0.899 2.534 2.557 +0.92 +1.29", "Zn7 2.440 2.542 -0.805 +0.92 +1.31", "Zn8 2.450 -0.830 2.559 +0.92 +1.29", "Zn9 2.258 -3.293 -0.476 +0.95 +0.66", "Zn10 -0.616 -3.251 2.319 +0.95 +0.55", "Zn11 -0.498 -3.259 -3.221 +0.95 +0.57", "Zn12 -0.499 2.364 -3.295 +0.94 +0.84", "Zn13 -3.284 -3.202 -0.368 +0.95 +0.46", "Zn14 -3.369 2.332 -0.387 +0.94 +0.83", "S15 0.790 -4.475 0.896 -0.93 +0.62", "S16 0.781 3.660 -1.837 -0.93 +0.89", "S17 -1.922 3.642 0.886 -0.93 +0.89"]}, "primitive_cell_Å": ["2.6951 -2.6951 0.0000", "-2.6951 0.0000 -2.6951", "2.6951 2.6951 0.0000"], "supercell_matrix": [[-3, 0, 3], [-3, 0, -3], [-3, -6, -3]], "nearest_image_Å": 16.2}, "run_times": ["r²SCAN relaxation in VASP, with core levels and a triplet's single point (216 atoms): 3,349 s on 16 vCPUs (Intel Xeon).", "r²SCAN relaxation of the perfect cell in VASP, with core levels (216 atoms): 794 s on 16 vCPUs (Intel Xeon).", "r²SCAN single point in VASP, and its Bader charges in critic2, 2 runs (216 atoms): 1,126 to 1,267 s each on 16 vCPUs (Intel Xeon).", "r²SCAN single points without a core hole and with each, in VASP, from a semilocal warm-up, 3 runs (216 atoms): 1,336 to 2,941 s each on 16 vCPUs (AMD EPYC).", "HSE06 single point without a core hole, in VASP, from a semilocal warm-up, 2 runs (216 atoms): 3,442 to 4,267 s each on 16 vCPUs (AMD EPYC).", "HSE06 single point with a core hole, in VASP, from a semilocal warm-up, 5 runs (216 atoms): 3,780 to 4,608 s each on 16 vCPUs (AMD EPYC, Intel Xeon).", "PBEsol single points without a core hole and with each, in VASP, from a semilocal warm-up, 3 runs (216 atoms): 1,178 to 2,526 s each on 16 vCPUs (AMD EPYC, Intel Xeon).", "PBEsol single point without a core hole, in VASP, from a semilocal warm-up (216 atoms): 475 s on 16 vCPUs (AMD EPYC)."]}